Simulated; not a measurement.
{"formula": "Ag9Ge2O8(NO3)", "space_group": "P1", "property": "elastic stiffness", "method": {"name": "r²SCAN, from the stresses under strains of about 1% with the atoms relaxed, at 0 K", "program": "dft", "known_error": "In our tests of r²SCAN on semiconductors and insulators without moments, the bulk modulus was typically 6% from the measured one (167 crystals), and the shear modulus 4%, mostly too high (57). The strained cells have tetrahedra with Blöchl's correction."}, "notes": ["The constants are the independent ones, in Voigt's notation, with x along a and y in the plane of a and b.", "The first three moduli are a polycrystal's, as Hill's means of Reuss's and Voigt's bounds, and they give the sound speeds and the Debye temperature. The hydrostatic bulk modulus is a single crystal's, in the limit of zero pressure. The minimum conductivity is Cahill's estimate of what vibrations alone would carry in the same solid fully disordered, at high temperature, and isn't the crystal's.", "An elastically stable crystal can still have unstable vibrations.", "The remaining notes are on the crystal's structure and ground state.", "r²SCAN puts Cu's and Ag's filled d levels too high, so such a compound's gap is typically 0.8 to 1.5 eV too narrow, and can close."], "values": {"bulk_modulus_GPa": 71.8, "shear_modulus_GPa": 13.4, "young_modulus_GPa": 37.9, "poisson_ratio": 0.41, "elastically_stable": true, "elastic_constants_GPa": {"C11": 104, "C12": 70.5, "C13": 77.4, "C22": 78.7, "C23": 70.4, "C33": 120, "C44": 13.2, "C55": 11.3, "C66": 21.6, "C14": 8.6, "C15": 0.8, "C16": -8.5, "C24": 10.9, "C25": -1.0, "C26": -9.7, "C34": 16.3, "C35": 0.0, "C36": -14.7, "C45": -2.4, "C46": -1.0, "C56": 2.2}, "density_g_per_cm3": 6.54, "hydrostatic_bulk_modulus_GPa": 61.5, "bulk_modulus_bounds_GPa": [61.5, 82.1], "shear_modulus_bounds_GPa": [12.0, 14.8], "universal_anisotropy_index": 1.5, "bulk_over_shear_modulus": 5.35, "young_moduli_along_x_y_z_GPa": [35.8, 25.0, 45.2], "linear_compressibilities_along_x_y_z_per_TPa": [0.74, 11.2, 4.31], "longitudinal_sound_speed_km_per_s": 3.7, "transverse_sound_speed_km_per_s": 1.43, "mean_sound_speed_km_per_s": 1.62, "debye_temperature_K": 199, "minimum_lattice_thermal_conductivity_W_per_m_K": 0.62}, "structure": {"cell": {"a": 5.896, "b": 6.837, "c": 8.711, "alpha": 104.26, "beta": 96.88, "gamma": 98.97}, "sites": [["Ag", "1a", 0, 0, 0], ["Ag", "1a", 0.0235, 0.5895, 0.0399], ["Ag", "1a", 0.1722, 0.3197, 0.666], ["Ag", "1a", 0.2872, 0.8272, 0.6803], ["Ag", "1a", 0.2897, 0.5023, 0.3967], ["Ag", "1a", 0.5108, 0.8052, 0.0177], ["Ag", "1a", 0.7231, 0.0848, 0.6505], ["Ag", "1a", 0.7349, 0.7635, 0.3556], ["Ag", "1a", 0.8439, 0.271, 0.3748], ["Ge", "1a", 0.2724, 0.9788, 0.3395], ["Ge", "1a", 0.7464, 0.612, 0.7003], ["N", "1a", 0.5091, 0.3109, 0.0326], ["O", "1a", 0.1065, 0.7268, 0.2985], ["O", "1a", 0.1095, 0.1319, 0.2544], ["O", "1a", 0.3482, 0.0837, 0.5486], ["O", "1a", 0.3757, 0.191, 0.9115], ["O", "1a", 0.4357, 0.4556, 0.1197], ["O", "1a", 0.4856, 0.6201, 0.78], ["O", "1a", 0.5333, 0.9744, 0.2599], ["O", "1a", 0.6717, 0.5097, 0.4913], ["O", "1a", 0.7144, 0.2881, 0.0667], ["O", "1a", 0.9051, 0.4559, 0.7854], ["O", "1a", 0.9143, 0.864, 0.7428]], "relaxed_in": "r²SCAN", "starting_structure": "a calculated one from the Materials Project"}, "ground_state": {"method": "r²SCAN", "program": "dft", "energy_above_hull_meV_per_atom": 3, "magnetic_order": "none"}, "run_times": {"this_property": ["r²SCAN relaxation in a fixed cell for the elastic constants, 13 runs (23 atoms, 630 k-points): from 84 s (8 steps) to 5.2 min (6 steps) on 16 vCPUs, summing to 44 min.", "r²SCAN single point for the elastic constants (23 atoms, 630 k-points): 4.3 min on 16 vCPUs (Intel Xeon).", "Together these used 13 vCPU-hours."]}}